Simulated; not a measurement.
{"material": "amorphous In₁₅Sb₅Se₈₀", "nominal_atomic_percent": {"In": 15.0, "Sb": 5.0, "Se": 80.0}, "how_its_cells_were_made": "A learned potential (a NEP) cooled 6 melts of about 100 atoms (starting temperature 1200 K) at 0.7 to 2.1 K/ps, under 0.3 GPa, and another, PET-MAD, annealed them. VASP, in r²SCAN+rVV10 without spin, then relaxed each glass's atoms and volume at 0 K. The melts were cooled under a load, which was chosen to bring six trial glasses near their measured densities. So fast a quench leaves more disorder than a real glass has, and the composition may really crystallise or unmix.", "cells": 6, "density": {"method": "The volume that VASP's r²SCAN+rVV10 gave after the learned potential's quench.", "known_error": "It was about 4% under the measured density in 32 chalcogenide glasses and films.", "g_per_cm3": 4.88}, "thermal_conductivity": {"method": "Calculated by the harmonic theory of Allen and Feldman, in r²SCAN+rVV10 without spin, by our plane-wave PAW DFT code. That relaxed each cell's atoms again at its volume, to 0.003 eV/Å, and found its force constants by perturbation theory, at 300 eV and Γ. They were interpolated to 4×4×4 wavevectors, with the long-ranged forces of the Born charges. Those forces are left out in cells 1, 2, 3 and 5, where the filled and empty levels at that k-point, which may be a defect's, lie within 0.5 eV, and the levels there are smeared by 0.05 eV. A mode's diffusivity sums its couplings to the others by the heat flux, and we gave that sum's delta function a Gaussian's standard deviation of 0.35 to 0.38 meV, which is four spacings of the lower half of the modes. The modes have Bose–Einstein statistics, and the structure is frozen at every temperature. Anharmonicity, the long free paths of sound waves, any electrons' heat and a film's interfaces are left out.", "known_error": "It usually reads low, and it failed its check on changes. For about 35 chalcogenide glasses and films at room temperature, it gave a median of about 0.75 of the measured value, and 0.6 to 1.15 for eight in ten. Most bulk selenides read about 0.7, as did Ge₂Sb₂Te₅, the best-measured film, while one laboratory's films and two Te-rich glasses mostly read high. It followed the changes among bulk Ge–Ga–Se glasses, but among like tellurides it did worse than assuming none. Other temperatures are unchecked, and many such glasses soften or crystallise below 600 K.", "numerical_tests": "In tests on about ten chalcogenide cells, another k-point moved the value at 300 K by up to 4%, and the recommended 500 eV by about 1% at most. Leaving out the Born charges' forces lowered it by 2 to 6%. VASP's force constants, with our own sum, gave 7% more in one cell. Twice the atoms moved GeSe₂'s by −1 ± 3%.", "cautions": ["Some of these results are doubtful; see the notes after them."], "at_300_k_w_per_m_k": 0.154, "its_standard_error_over_the_cells": 0.003, "by_cell_at_300_k_w_per_m_k": {"1": 0.15, "2": 0.159, "3": 0.159, "4": 0.142, "5": 0.161, "6": 0.154}, "thermal_diffusivity_at_300_k_mm2_per_s": 0.114, "by_temperature_w_per_m_k": {"100 K": 0.141, "150 K": 0.149, "200 K": 0.152, "250 K": 0.153, "300 K": 0.154, "400 K": 0.155, "500 K": 0.155, "600 K": 0.156}, "notes_on_the_results": {"cautions": ["In cells 5 and 6, some interpolated modes away from Γ are imaginary, and are left out."]}}, "minimum_thermal_conductivity": {"method": "Cahill and Pohl's formula, for comparison, with the speeds of sound from Voigt's averages of VASP's r²SCAN+rVV10 elastic constants. For those a learned potential proposed how the ions follow a strain.", "known_error": "It reads high. For about 35 chalcogenides, the value at 300 K was a median 1.3 times the measured one, and 1.1 to 2.1 for eight in ten. Such cells' Young's moduli average about 14% under the measured ones, so the speeds are probably a little low.", "longitudinal_and_transverse_speeds_km_per_s": [2.35, 1.26], "at_300_k_w_per_m_k": 0.28, "at_high_temperature_w_per_m_k": 0.29}, "thermodynamics": {"method": "Our harmonic sums over the same r²SCAN+rVV10 modes of our DFT code, at constant volume.", "known_error": "They weren't checked against measurements. They leave out anharmonicity, expansion, the glass transition and the configurational entropy.", "heat_capacity_j_per_g_k": {"100 K": 0.215, "150 K": 0.249, "200 K": 0.264, "250 K": 0.272, "300 K": 0.277, "400 K": 0.282, "500 K": 0.284, "600 K": 0.285}, "vibrational_entropy_at_300_k_j_per_k_and_mole_of_atoms": 43.8, "zero_point_energy_mev_per_atom": 23.4}, "vibrations": {"method": "Our sums over the same harmonic r²SCAN+rVV10 modes and Allen–Feldman diffusivities of our DFT code, with the cells pooled. A participation ratio is 1 where all atoms share a mode's energy equally.", "known_error": "They weren't checked against measurements. In four cells of various glasses, VASP's wavenumbers agreed within about 5 cm⁻¹ (root mean square). So small a cell describes the lowest band poorly, and overstates a localised mode's participation ratio.", "columns": ["per cent of the modes", "their mean diffusivity in mm²/s", "per cent of the conductivity at 300 K", "their mean participation ratio at Γ", "per cent of the infrared intensity at Γ, by the Born charges of cells 4 and 6"], "by_wavenumber_per_cm": {"0 to 20": [2.6, 0.475, 11.3, 0.36, 0.4], "20 to 40": [9.6, 0.264, 23.1, 0.46, 1.7], "40 to 60": [12.2, 0.194, 21.6, 0.48, 3.7], "60 to 80": [11.5, 0.153, 15.9, 0.46, 5.4], "80 to 100": [10.0, 0.118, 10.7, 0.42, 6.1], "100 to 120": [8.2, 0.079, 5.8, 0.32, 6.3], "120 to 140": [6.0, 0.051, 2.7, 0.23, 7.2], "140 to 160": [6.2, 0.042, 2.3, 0.19, 18.3], "160 to 180": [6.0, 0.038, 1.9, 0.18, 12.7], "180 to 200": [5.8, 0.035, 1.7, 0.16, 16.9], "200 to 220": [6.7, 0.033, 1.9, 0.17, 11.1], "220 to 240": [4.5, 0.015, 0.6, 0.09, 4.6], "240 to 260": [5.3, 0.01, 0.4, 0.07, 2.8], "260 to 280": [4.4, 0.004, 0.1, 0.05, 1.6], "280 to 300": [0.8, 0.002, 0.0, 0.03, 1.4], "300 to 320": [0.1, 0.0, 0.0, 0.02, 0.0]}}, "notes_on_the_results": {"remarks": ["3 of the 6 melts showed Bragg peaks at first, and ended amorphous only when cooled again, faster."]}, "run_times": ["r²SCAN+rVV10 relaxation, perturbation theory and Allen–Feldman sums in our DFT code, 4 runs (100 atoms): 1,019 to 1,333 s each on 16 vCPUs (AMD EPYC).", "r²SCAN+rVV10 relaxation, perturbation theory with a field and Allen–Feldman sums in our DFT code, 2 runs (100 atoms): 1,075 to 1,195 s each on 16 vCPUs (AMD EPYC)."]}